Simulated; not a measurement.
{"formula": "RbTiO(PO4)", "space_group": "Pna2_1", "property": "the elastic constants, and the bulk, shear and Young's moduli", "method": {"name": "small strains, starting from the crystal as relaxed in rVV10", "program": "VASP 6.6.1", "run_in": "rVV10", "as_run": ["VASP strained the relaxed crystal, in rVV10."], "in_general": "The cell is strained slightly along each independent direction, its atoms are relaxed, and the elastic constants are read from the stresses, in the ground state's own method and magnetic order. The moduli are Hill's means for a dense polycrystal at 0 K. They say how a perfect crystal gives at first, and nothing of when it yields or breaks. Our DFT code, VASP or ABINIT gives the forces and stresses, and our own scripts fit the constants to them. Outside our DFT code they also relax the atoms, and they correct VASP's stress for its cutoff."}, "notes": ["VASP strained the relaxed crystal, in rVV10."], "values": {"bulk_modulus_in_GPa": 84, "shear_modulus_in_GPa": 51, "Young's_modulus_in_GPa": 127}, "structure": {"cell": {"a": 13.082, "b": 6.571, "c": 10.63}, "sites": [["Rb", "4a", 0.1065, 0.1913, 0], ["Rb", "4a", 0.1155, 0.7834, 0.2481], ["Ti", "4a", 0.1282, 0.4992, 0.5704], ["Ti", "4a", 0.2464, 0.7623, 0.82], ["P", "4a", 0.0006, 0.3333, 0.3156], ["P", "4a", 0.1793, 0.0034, 0.5633], ["O", "4a", 0.013, 0.4806, 0.4278], ["O", "4a", 0.013, 0.5399, 0.6919], ["O", "4a", 0.0946, 0.8074, 0.8375], ["O", "4a", 0.0982, 0.2002, 0.2951], ["O", "4a", 0.1115, 0.1925, 0.5921], ["O", "4a", 0.1129, 0.8141, 0.5322], ["O", "4a", 0.2207, 0.4607, 0.4338], ["O", "4a", 0.2227, 0.5506, 0.6875], ["O", "4a", 0.2491, 0.4615, 0.1779], ["O", "4a", 0.248, 0.5435, 0.9484]], "relaxed_in": "rVV10", "starting_structure": "a measured one from the Crystallography Open Database"}, "notes_on_the_results": {"notes": ["Elastic constants in GPa (atoms relaxed under strains of about 1%, x along a and y in the plane of a and b): C₁₁ = 155, C₁₂ = 42.8, C₁₃ = 46.8, C₂₂ = 154, C₂₃ = 56.1, C₃₃ = 158, C₄₄ = 52.1, C₅₅ = 51.2, C₆₆ = 43.9.", "A polycrystal, by Hill's mean: bulk modulus 84.2 GPa, shear modulus 50.7 GPa, Young's modulus 127 GPa, Poisson's ratio 0.25."]}, "run_times": {"this_calculation": ["The learned potential PET-OMat, finite-difference Hessian to precondition DFT's relaxation, 7 runs (64 atoms): 31 to 55 s each on 4 vCPUs (AMD EPYC), summing to 6.0 min.", "VASP, rVV10 relaxation in a fixed cell for the elastic constants, 7 runs (64 atoms, 24 k-points): from 29 min (2 steps) to 3.0 h (8 steps) on 32 vCPUs, summing to 14 h.", "Together these used 450 vCPU-hours."]}}